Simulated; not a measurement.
{"formula": "NiMn4O8", "space_group": "C2/m", "property": "dielectric response", "method": {"name": "r²SCAN+U (U = 2.4 eV on Ni and 1.7 eV on Mn) finite displacements for the vibrations and the Born charges, by forces and Berry phases, and HSE06 perturbation theory for the electronic permittivity, at 0 K, in its magnetic order", "program": "dft", "known_error": "In our tests of this method on magnetic insulators in which HSE06 gave a value, most of them with a U, the electronic permittivity was typically 5% from the measured one (12 crystals, whose mean errors reached 10%), and the static one typically 7% (15, many measured at room temperature, whose mean errors reached 21%)."}, "notes": ["Perturbation theory here doesn't take r²SCAN with spin, so the electronic permittivity is HSE06's, on the same structure.", "The indices and the reflectance, at normal incidence, hold well below the gap and above the vibrations, and the polarisability is by Clausius and Mossotti's relation. A single permittivity is a mean over directions, and the single index and the reflectance follow from the mean electronic permittivity. The principal indices are listed lowest first, and the birefringence is their spread.", "Tensors have x along a and y in the plane of a and b, and a Born tensor is that of the atom at its site's listed position, with a row for each direction of the field. An element's sites are numbered in the structure's order.", "The listed frequencies are harmonic, at Γ and transverse, with each degenerate set given once. Stability away from Γ wasn't calculated.", "The remaining notes are on the crystal's structure and ground state.", "In our tests on oxides, the gap in r²SCAN with a U missed measured ones by 0.5 eV on average, and was about as often too wide as too narrow.", "r²SCAN+U can choose the wrong magnetic order, or give one to a crystal that really has none."], "caution": "Some of these results are doubtful; see the notes after them.", "values": {"static_permittivity": 11.6, "electronic_permittivity": 5.3, "ionic_permittivity": 6.28, "refractive_index": 2.3, "principal_refractive_indices": [1.924, 2.338, 2.597], "birefringence": 0.673, "reflectance_below_the_gap": 0.156, "electronic_polarisability_Å3_per_formula_unit": 20.5, "static_permittivity_tensor": [[5.76, 0, 1.18], [0, 16.7, 0], [1.18, 0, 12.3]], "electronic_permittivity_tensor": [[3.71, 0, 0.12], [0, 6.74, 0], [0.12, 0, 5.46]], "born_charges_e": [{"site": "Ni", "mean": 2.01, "tensor": [[3.26, 0, 0], [0, 1.44, 0], [-0.41, 0, 1.32]]}, {"site": "Mn1", "mean": 3.23, "tensor": [[1.16, 0, 0.16], [0, 4.36, 0], [-0.3, 0, 4.17]]}, {"site": "Mn2", "mean": 3.83, "tensor": [[2.02, 0, 0.1], [0, 5.82, 0], [0.95, 0, 3.64]]}, {"site": "O1", "mean": -2.1, "tensor": [[-1.22, 0, 0.03], [0, -2.19, 0], [-0.12, 0, -2.9]]}, {"site": "O2", "mean": -1.88, "tensor": [[-0.78, 0, -0.38], [0, -2.04, 0], [-0.28, 0, -2.8]]}, {"site": "O3", "mean": -2.04, "tensor": [[-1.4, -0.39, 0.04], [-0.13, -3.33, -0.06], [-0.03, 0, -1.38]]}], "infrared_active_frequencies_cm-1": [136, 182, 183, 235, 288, 315, 361, 413, 425, 464, 474, 483, 549, 555, 582, 605, 612, 620], "permittivity_that_each_adds": [0.48, 0.17, 0.02, 0.0, 0.33, 0.32, 0.0, 0.39, 2.11, 0.42, 0.51, 0.06, 0.58, 0.51, 0.2, 0.08, 0.0, 0.11], "other_optical_frequencies_cm-1": [125, 252, 260, 276, 351, 372, 394, 420, 434, 452, 484, 494, 551, 560, 579, 584, 616, 646], "highest_polar_longitudinal_frequency_cm-1": 723}, "structure": {"cell": {"a": 9.719, "b": 5.674, "c": 6.759, "beta": 128.57}, "sites": [["Ni", "2a", 0, 0, 0], ["Mn", "4h", 0, 0.2521, 0.5], ["Mn", "4i", 0.2714, 0, 0.0047], ["O", "4i", 0.0196, 0, 0.7073], ["O", "4i", 0.4997, 0, 0.6912], ["O", "8j", 0.2074, 0.2308, 0.1422]], "relaxed_in": "r²SCAN+U (U = 2.4 eV on Ni and 1.7 eV on Mn)", "starting_structure": "a calculated one from the Alexandria database"}, "ground_state": {"method": "r²SCAN+U", "program": "dft", "energy_above_hull_meV_per_atom": 61, "magnetic_order": "ferrimagnetic"}, "notes_on_the_results": {"notes": ["Of the 6.28 that the ions add to the mean permittivity, 2.11 comes from the vibration at 425 cm⁻¹ (kinetic energy 79% O and 18% Mn), 0.58 from that at 549 cm⁻¹ (86% O and 13% Mn) and 0.51 from that at 474 cm⁻¹ (94% O). The lowest vibration that adds 0.1 or more is at 136 cm⁻¹ (79% Mn and 13% Ni), and adds 0.48. The polar vibrations' mean frequency, weighted by what each adds and taken over inverse squares, is 319 cm⁻¹.", "The lowest optical vibration's kinetic energy is 99% Mn, and the highest one's 95% O.", "Where the gap without exact exchange is narrow or closed, as it is here, HSE06's electronic permittivity can be far off.", "The structure's symmetry forbids piezoelectricity.", "For comparison, the crystal was relaxed again and calculated wholly in PBEsol, with a U of 3.9 eV on Mn and 6.2 eV on Ni. Its volume there is 0.7% larger. Its gap on the k-mesh is then 1.21 eV. That gives a mean electronic permittivity of 6.29 and a static one of 11.9, with the lowest vibration at 127 cm⁻¹. That relaxation, and any run in PBEsol with phonons or Berry phases, count in this record's times, but not in its values.", "The remaining notes are on the crystal's structure and ground state.", "Learned potentials relaxed some other structures of this formula and put them higher, and DFT didn't calculate them, so one may still be lower."]}, "run_times": {"this_property": ["r²SCAN+U finite-difference Γ-point phonons with their ground state (13 atoms, 100 k-points, spin-polarised): 2.7 min on 16 vCPUs (AMD EPYC).", "r²SCAN+U single point with Berry-phase polarisation, 8 runs (13 atoms, 5×5×5 k-mesh, spin-polarised): 21 to 33 s each on 4 vCPUs (AMD EPYC), summing to 3.7 min.", "r²SCAN+U single point with Berry-phase polarisation, 16 runs (13 atoms, 5×5×5 k-mesh, spin-polarised): 15 to 21 s each on 16 vCPUs (AMD EPYC), summing to 4.6 min.", "HSE06 single point (13 atoms, 36 k-points, spin-polarised): 1.7 min on 16 vCPUs (AMD EPYC).", "HSE06 DFPT permittivity and Born charges with their ground state (13 atoms, 36 k-points, further k-points of its own for the field's response, spin-polarised): 6.1 min on 16 vCPUs (AMD EPYC).", "PBEsol+U single point, 4 runs (13 atoms, spin-polarised): from 8 s (45 k-points, light settings) to 14 s (4×4×4 k-mesh) on 4 vCPUs (AMD EPYC), summing to 46 s.", "PBEsol+U single point (13 atoms, 294 k-points, spin-polarised): 11 s on 16 vCPUs (AMD EPYC).", "PBEsol+U search for the lowest filling of the orbitals, 2 runs (13 atoms, 18 k-points, spin-polarised, light settings): 7 to 13 s each on 4 vCPUs (AMD EPYC).", "PBEsol+U relaxation (13 atoms, 4×4×4 k-mesh, spin-polarised, 6 steps): 13 s on 16 vCPUs (AMD EPYC).", "PBEsol+U single point with band energies, 3 runs (13 atoms, 294 k-points, spin-polarised): from 11 s (bands at 15 k-points) to 16 s (bands at 109 k-points) on 16 vCPUs (AMD EPYC), summing to 40 s.", "PBEsol+U DFPT Γ-point phonons, permittivity and Born charges with their ground state (13 atoms, 160 k-points, further k-points of its own for the field's response, spin-polarised): 82 s on 16 vCPUs (AMD EPYC).", "Together these used 5.0 vCPU-hours."]}}